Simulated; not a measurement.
{"material": "amorphous SiO₂/largely crystalline HfO₂ with an oxide layer of 75% Dy and 25% B", "family": "dipole layers between amorphous silica and largely crystalline hafnia", "design": {"dopant": "Dy", "codopant": "B", "share": 25}, "added_cations_1e14_per_cm2": {"B": 1.81, "Dy": 5.44}, "method": "Learned potentials made this structure. NEP89 quenched the two films, and PET-MAD relaxed them, and then, with every mass set to 25 u, melted the middle of the stack at 5000 K, held it at 3200 K for 4.5 ps, cooled it to 1400 K in 9 ps and then to 100 K, and relaxed it. r²SCAN in our DFT code at 500 eV (PAW, Γ point, dipole correction) then relaxed it for up to 12 steps, towards 0.12 eV/Å. Atoms tagged 0 stayed where the potentials put them, and those tagged 2 moved as one body. The undoped stacks' and crystalline oxides' values were calculated beforehand in our DFT code, with the same PAW files. A threshold shift is the vacuum step of a blank, which is the same stack with a layer of HfO₂, less this stack's. The learned potential is poor for open 4f shells, so it melted Y in place of Dy, and only the DFT relaxation tells the two apart. There Dy is trivalent, with its 4f electrons held in the core, so their levels are left out of the gap.", "check_against_measurements": "This method missed its check: for six elements, differences between mean shifts were 0.32 V off, where 0.25 was allowed and predicting no change gives 0.44. That supports a large change's direction, and not its size. The other quantities are unchecked. No measured shift was compared for B. Measured with Dy alone, in other stacks: about −0.25 V from a 1 nm cap, of which an unknown share reached the interface (Van Elshocht et al., Journal of Vacuum Science and Technology B 27, 209, 2009).", "limits": "There is no silicon channel, gate metal or fixed charge, and the layer was put at the interface by hand. The potentials have no explicit long-range electrostatics. PET-MAD's energies favour large dipoles more than r²SCAN's do, so it probably exaggerates differences between layers. The slab's free faces can set its gap. The melt's height is fixed by an assumed volume for each oxide, which the added thickness mostly repeats.", "note": "This is one small glass. Its step scatters from glass to glass by 0.6 to 1.2 V, depending on the layer, so only the mean of many is a prediction. A state's shares are as our DFT code divides it among the atoms, and another division would give other shares.", "caution": "Some of these results are doubtful; see the notes after them.", "zero_of_the_shifts": "The blank only adds HfO₂ to HfO₂, which should shift nothing, yet its vacuum step lies 0.26 ± 0.05 V from that of the stack with no layer, for an unknown cause. So the zero of these shifts is unsure by about that much, and those from the blank were mostly more negative than the measured ones. This layer's mean shift is negative from the blank and positive from the stack with no layer, so the calculation doesn't show which way it moves a threshold.", "threshold_shift_of_all_cells_V": {"mean": -0.259, "standard_error": 0.069, "cells": 128, "mean_from_the_stack_with_no_layer": 0.006}, "r2SCAN": {"vacuum_step_hafnia_less_silica_eV": -1.125, "slab_gap_eV": 3.956, "highest_filled_state_shares": {"O": 0.95, "Si": 0.0, "Hf": 0.05, "Dy": 0.0, "B": 0.0}, "lowest_empty_state_shares": {"O": 0.5, "Si": 0.0, "Hf": 0.46, "Dy": 0.03, "B": 0.0}, "threshold_shift_V": 0.034, "largest_force_left_eV_per_angstrom": 0.105, "dopants": {"B": {"effective_coordination_number": 2.98, "oxygen_bond_angstrom": 1.369, "share_of_its_oxygens_on_Si": 0.33, "share_of_its_oxygens_on_Hf": 0.67}, "Dy": {"effective_coordination_number": 5.48, "oxygen_bond_angstrom": 2.277, "share_of_its_oxygens_on_Si": 0.44, "share_of_its_oxygens_on_Hf": 0.67}}, "Si_O_Si_bridges": 41, "oxygens_on_one_Si": 14, "O_O_bonds": 0}, "structure_from_the_learned_potentials": {"cell_angstrom": [10.5, 10.5, 29.0], "elements": "O O O Si O O Si Si O O O O O O Si O O Si Si O O O Si O O Si Si Si Si O O O Si Si O O O O O O O O O Si O Si O O O O O O Si Si Si O Si O Si O Si O O Si O Si Si O O O O O O O Hf Hf O O O Hf O O O Hf O Hf Hf O O O O Hf O Hf O O Hf O Hf O Hf O O Hf O Hf O O O O O O Hf O O O O Hf Hf Hf O O O O O Hf O Hf O O O Hf Hf Hf O O Hf O Hf O O O O O O Dy O Dy Dy B O O Dy Dy B O Dy O O O O O O O", "tags": "01010100010011000111100111110000001010000111001100110011100000001111001121211112211112222111111121111222212212222111221122211112121121122122112111111111111111111111", "positions_angstrom": [[1.491, 1.993, 8.783], [3.013, 3.491, 10.433], [9.067, 2.102, 5.278], [5.044, 0.102, 10.46], [9.126, 8.83, 7.435], [4.093, 5.279, 11.923], [10.117, 4.784, 8.159], [3.852, 3.66, 6.447], [1.049, 8.034, 7.502], [4.766, 9.068, 10.04], [8.272, 7.332, 5.435], [5.706, 0.946, 8.005], [7.195, 2.421, 9.347], [0.273, 10.194, 8.901], [5.2, 6.271, 7.061], [8.322, 10.027, 5.24], [3.523, 3.583, 8.007], [0.718, 0.943, 9.833], [3.96, 3.674, 11.721], [0.258, 3.755, 12.05], [4.645, 9.375, 14.426], [2.605, 4.09, 5.534], [10.39, 8.672, 8.438], [1.63, 0.557, 11.104], [7.86, 7.838, 10.855], [6.864, 3.388, 10.595], [5.477, 0.102, 13.735], [9.767, 3.384, 10.897], [1.323, 4.971, 5.909], [8.034, 4.657, 5.631], [4.728, 7.453, 6.055], [4.507, 6.543, 8.509], [7.152, 0.854, 8.756], [3.943, 8.838, 6.351], [9.485, 9.727, 11.827], [4.949, 4.838, 6.357], [9.92, 4.541, 9.731], [9.481, 3.463, 7.455], [6.614, 1.457, 5.559], [8.233, 0.871, 7.537], [0.058, 4.29, 5.169], [6.69, 0.108, 10.13], [3.139, 2.999, 12.933], [3.941, 7.944, 9.197], [1.112, 4.947, 7.537], [1.286, 8.006, 5.889], [9.939, 1.846, 10.332], [4.013, 1.222, 9.79], [4.82, 10.1, 5.924], [6.773, 6.34, 7.322], [5.488, 3.069, 11.467], [10.195, 7.902, 9.845], [9.26, 3.594, 5.838], [5.319, 1.043, 6.414], [3.026, 2.501, 9.173], [9.904, 7.23, 12.448], [3.688, 6.852, 11.884], [9.29, 6.03, 7.52], [9.034, 8.709, 5.811], [0.013, 8.662, 5.161], [8.076, 6.075, 6.438], [2.578, 8.879, 5.501], [1.52, 6.485, 5.412], [8.101, 0.973, 5.914], [2.532, 5.672, 14.669], [9.155, 6.578, 13.762], [9.403, 8.235, 11.254], [8.668, 7.625, 14.924], [3.565, 8.89, 7.93], [4.25, 2.17, 6.018], [3.088, 7.299, 10.431], [7.059, 10.413, 13.943], [6.923, 5.377, 23.132], [9.057, 9.744, 18.047], [4.211, 5.614, 23.232], [4.11, 5.146, 19.374], [4.94, 1.463, 14.452], [1.094, 10.198, 19.779], [10.045, 5.45, 14.42], [4.327, 1.711, 23.272], [8.235, 0.262, 23.274], [2.428, 0.33, 15.364], [7.482, 4.079, 19.998], [5.553, 7.96, 17.971], [4.072, 3.23, 15.763], [6.992, 7.304, 22.446], [1.428, 3.57, 21.663], [5.289, 7.327, 23.665], [0.008, 3.494, 23.251], [5.917, 1.987, 16.612], [6.674, 8.894, 16.588], [0.647, 1.173, 15.794], [2.36, 4.311, 20.016], [1.078, 5.474, 18.808], [8.375, 1.182, 20.827], [4.419, 7.401, 16.375], [9.585, 9.084, 23.067], [2.705, 5.409, 17.708], [8.462, 5.741, 19.219], [0.689, 3.246, 15.994], [6.494, 3.316, 18.25], [8.051, 8.062, 23.839], [8.338, 6.187, 21.301], [9.201, 5.114, 22.826], [5.718, 1.96, 21.839], [9.746, 0.578, 19.297], [2.741, 2.12, 22.19], [4.921, 5.401, 21.417], [7.055, 7.01, 18.856], [2.356, 5.026, 22.669], [3.005, 0.003, 23.431], [8.51, 9.018, 21.357], [6.413, 3.882, 21.684], [5.287, 4.978, 17.718], [3.319, 9.551, 21.058], [0.123, 1.523, 17.781], [10.284, 6.774, 23.312], [4.2, 8.941, 22.901], [3.146, 9.092, 16.09], [2.638, 8.796, 19.264], [4.658, 3.661, 23.746], [5.519, 0.022, 23.392], [8.046, 3.301, 22.73], [4.165, 7.232, 19.326], [10.013, 6.674, 18.198], [9.446, 3.2, 17.096], [5.568, 5.682, 14.844], [9.412, 1.806, 22.609], [2.591, 7.321, 12.96], [0.233, 0.356, 23.219], [1.648, 8.833, 17.459], [4.115, 5.217, 15.99], [6.855, 0.121, 21.766], [6.726, 6.441, 11.472], [5.114, 3.405, 19.725], [2.904, 7.354, 23.128], [1.714, 0.224, 21.698], [8.219, 3.298, 11.533], [1.32, 6.831, 21.92], [5.825, 8.775, 21.499], [0.36, 1.853, 21.06], [0.132, 5.185, 21.209], [0.862, 8.8, 22.035], [1.649, 7.111, 19.946], [0.646, 1.597, 13.786], [10.081, 8.272, 16.622], [7.653, 6.16, 13.151], [9.154, 0.626, 13.357], [2.554, 0.917, 12.975], [4.971, 2.236, 15.626], [8.08, 1.909, 18.167], [9.859, 10.148, 15.359], [6.309, 7.64, 14.714], [1.085, 4.005, 13.956], [2.267, 6.951, 14.247], [5.172, 7.472, 12.227], [7.727, 0.366, 16.503], [8.908, 1.987, 15.504], [4.884, 0.233, 12.143], [7.932, 4.546, 17.471], [4.114, 9.507, 17.965], [10.156, 4.127, 18.78], [6.703, 4.947, 10.197], [1.781, 7.908, 15.083]]}, "structure_after_r2SCAN": {"cell_angstrom": [10.5, 10.5, 29.0], "elements": "O O O Si O O Si Si O O O O O O Si O O Si Si O O O Si O O Si Si Si Si O O O Si Si O O O O O O O O O Si O Si O O O O O O Si Si Si O Si O Si O Si O O Si O Si Si O O O O O O O Hf Hf O O O Hf O O O Hf O Hf Hf O O O O Hf O Hf O O Hf O Hf O Hf O O Hf O Hf O O O O O O Hf O O O O Hf Hf Hf O O O O O Hf O Hf O O O Hf Hf Hf O O Hf O Hf O O O O O O Dy O Dy Dy B O O Dy Dy B O Dy O O O O O O O", "tags": "01010100010011000111100111110000001010000111001100110011100000001111001121211112211112222111111121111222212212222111221122211112121121122122112111111111111111111111", "positions_angstrom": [[1.491, 1.993, 8.783], [3.021, 3.457, 10.41], [9.067, 2.102, 5.278], [5.033, 0.066, 10.37], [9.126, 8.83, 7.435], [4.153, 5.321, 11.747], [10.117, 4.784, 8.159], [3.852, 3.66, 6.447], [1.049, 8.034, 7.502], [4.854, 9.008, 9.964], [8.272, 7.332, 5.435], [5.706, 0.946, 8.005], [7.194, 2.412, 9.331], [0.27, 10.19, 8.876], [5.2, 6.271, 7.061], [8.322, 10.027, 5.24], [3.523, 3.583, 8.007], [0.717, 0.93, 9.808], [3.965, 3.702, 11.683], [0.28, 3.722, 11.935], [4.541, 9.3, 14.273], [2.605, 4.09, 5.534], [10.39, 8.672, 8.438], [1.635, 0.539, 11.056], [7.814, 7.808, 10.737], [6.857, 3.369, 10.581], [5.372, 0.018, 13.589], [9.736, 3.348, 10.842], [1.323, 4.971, 5.909], [8.034, 4.657, 5.631], [4.728, 7.453, 6.055], [4.507, 6.543, 8.509], [7.152, 0.854, 8.756], [3.943, 8.838, 6.351], [9.428, 9.679, 11.737], [4.949, 4.838, 6.357], [9.861, 4.534, 9.714], [9.481, 3.463, 7.455], [6.614, 1.457, 5.559], [8.233, 0.871, 7.537], [0.058, 4.29, 5.169], [6.694, 0.1, 10.117], [3.113, 3.086, 12.897], [3.932, 7.938, 9.17], [1.112, 4.947, 7.537], [1.286, 8.006, 5.889], [9.908, 1.802, 10.298], [3.993, 1.179, 9.713], [4.82, 10.1, 5.924], [6.773, 6.34, 7.322], [5.479, 3.06, 11.448], [10.192, 7.863, 9.813], [9.26, 3.594, 5.838], [5.319, 1.043, 6.414], [3.027, 2.479, 9.15], [9.81, 7.146, 12.365], [3.635, 6.867, 11.816], [9.29, 6.03, 7.52], [9.034, 8.709, 5.811], [0.013, 8.662, 5.161], [8.076, 6.075, 6.438], [2.578, 8.879, 5.501], [1.52, 6.485, 5.412], [8.101, 0.973, 5.914], [2.366, 5.588, 14.496], [8.992, 6.452, 13.607], [9.35, 8.185, 11.189], [8.465, 7.497, 14.745], [3.565, 8.89, 7.93], [4.25, 2.17, 6.018], [3.032, 7.353, 10.38], [6.956, 10.407, 13.8], [6.696, 5.24, 22.833], [8.878, 9.599, 17.76], [3.984, 5.477, 22.933], [3.901, 5.012, 19.107], [4.737, 1.372, 14.246], [0.87, 10.054, 19.5], [9.843, 5.307, 14.297], [4.101, 1.574, 22.972], [8.008, 0.126, 22.975], [2.309, 0.237, 15.158], [7.275, 3.933, 19.709], [5.38, 7.804, 17.718], [3.886, 3.087, 15.63], [6.766, 7.168, 22.147], [1.202, 3.433, 21.364], [5.063, 7.19, 23.366], [-0.218, 3.357, 22.952], [5.75, 1.809, 16.382], [6.483, 8.782, 16.366], [0.522, 1.041, 15.616], [2.143, 4.181, 19.719], [0.889, 5.333, 18.493], [8.134, 1.048, 20.536], [4.258, 7.271, 16.09], [9.359, 8.948, 22.768], [2.53, 5.298, 17.42], [8.289, 5.59, 18.948], [0.562, 3.119, 15.868], [6.298, 3.184, 17.976], [7.825, 7.926, 23.54], [8.111, 6.05, 21.002], [8.975, 4.977, 22.527], [5.492, 1.824, 21.54], [9.52, 0.43, 19.04], [2.515, 1.984, 21.891], [4.695, 5.264, 21.118], [6.881, 6.856, 18.583], [2.13, 4.89, 22.37], [2.779, -0.134, 23.132], [8.284, 8.881, 21.058], [6.186, 3.746, 21.385], [5.124, 4.895, 17.475], [3.107, 9.433, 20.759], [-0.086, 1.377, 17.546], [10.058, 6.637, 23.013], [3.974, 8.804, 22.602], [3.001, 8.987, 15.868], [2.437, 8.658, 18.997], [4.432, 3.524, 23.447], [5.292, -0.115, 23.093], [7.82, 3.164, 22.431], [3.967, 7.096, 19.052], [9.832, 6.545, 17.912], [9.247, 3.064, 16.841], [5.419, 5.523, 14.585], [9.186, 1.669, 22.309], [2.486, 7.266, 12.849], [0.007, 0.22, 22.92], [1.465, 8.807, 17.202], [3.98, 5.09, 15.753], [6.628, -0.016, 21.467], [6.587, 6.466, 11.281], [4.901, 3.264, 19.431], [2.678, 7.218, 22.828], [1.488, 0.088, 21.399], [8.207, 3.223, 11.522], [1.094, 6.695, 21.621], [5.599, 8.638, 21.199], [0.128, 1.719, 20.758], [-0.096, 5.053, 20.902], [0.636, 8.664, 21.736], [1.452, 6.966, 19.647], [0.573, 1.571, 13.637], [9.929, 8.162, 16.37], [7.522, 6.063, 12.909], [9.047, 0.706, 13.146], [2.547, 0.973, 12.922], [4.785, 2.102, 15.445], [7.895, 1.765, 17.888], [9.713, 10.073, 15.111], [6.138, 7.512, 14.509], [0.968, 3.935, 13.886], [2.088, 6.866, 14.101], [5.092, 7.519, 12.206], [7.592, 0.22, 16.216], [8.769, 1.902, 15.214], [4.806, 0.181, 12.016], [7.731, 4.403, 17.195], [3.943, 9.362, 17.715], [9.948, 4.004, 18.512], [6.721, 4.9, 10.112], [1.553, 7.798, 14.925]]}, "notes_on_the_results": {"known_limit": "Where our DFT code holds a lanthanide's 4f shell in the core, it uses pslibrary's PAW files with an added f projector. That projector was set by agreement with VASP, so a repeat in VASP isn't wholly independent. "}, "run_times": ["melt and quench of 2 cells with the learned potential PET-MAD, 64 runs (164 atoms): 3,274 to 5,510 s each on 4 vCPUs (AMD EPYC).", "r²SCAN relaxation in our DFT code, 128 runs (164 atoms): 138 to 979 s each on 16 vCPUs (AMD EPYC, Intel Xeon).", "HSE06 single point in our DFT code, 4 runs (164 atoms): 504 to 807 s each on 16 vCPUs (AMD EPYC)."]}